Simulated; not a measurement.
{"material": "Ba on InGaAs₂(001)", "family": "semiconductors under one contact", "design": {"semiconductor": "InGaAs2", "face": "(001)", "contact": "Ba"}, "name": "Ba on InGaAs₂(001)", "semiconductor": "InGaAs2", "semiconductor_face": "(001)", "contact": "Ba", "contact_structure": "bcc", "contact_space_group": "Im-3m", "spin": "none, so any magnetic order is left out", "terminating_element": null, "segregated_element": null, "method": "Periodic cells of alternating semiconductor and contact, each with two interfaces and its own orientation of the contact, which takes the strain. The learned potential PET-MAD chose each cell's endings and arrangement. Our DFT code then relaxed all but the semiconductor's middle in r²SCAN (PAW, 480 eV). A barrier joins r²SCAN's Fermi level to the bulk's HSE06 band edges through the electrostatic potential in that middle, with spin–orbit coupling in the valence edge. It and the interface energy are means of the cell's two interfaces. The interface energy is against the bulk semiconductor and the strained contact, whose strain energy is the learned potential's, at the chemical potentials given, which are in the middle of any range that is left free, and against the pure element for any added atoms. That with no reservoir has each cell at the potentials that favour it least, of those that the two crystals allow with the difference between the two mixed elements held as given. A relaxation has settled once its forces are under 0.12 eV/Å and the next step promises under 0.03 eV, or once they are under 0.35 eV/Å and two steps have gained under 0.03 eV.", "check_against_measurements": {"summary": "The calculated electron barriers were compared with 84 published values, for cleanly laid metals and a few silicides on 16 semiconductors, and their difference between two semiconductors under one contact was 0.42 eV off (root mean square), or 0.38 eV without two partly finished cases. Diamond, SiC, GaN and ZnO were then set aside, as their barriers had been 0.6 to 1.2 eV off in separate checks of changing the contact, and on the other eleven it was 0.30 eV off, against 0.58 eV for predicting none, with barriers that were 0.16 eV too low on average, and nearly 0.4 eV on ZnS, ZnTe and CdTe. The difference between two contacts on one III–V crystal was worse than predicting none, and so was that between two nitrides or other such compounds on Si or Ge. On Ge, counting a later comparison, six of the seven contacts that were calculated under 0.35 eV measure 0.49 to 0.60. The ordered alloys, InAs, GaSb, AlSb, AlP, BP, BAs, BeTe, CdSe, the polar faces of CdS, compound contacts on any of these but Si and Ge, hole barriers, interface energies and the effect of changing the face are unchecked.", "properties": {"electron barrier": {"bar": "missed, with an error in a change of 0.42 eV, against a bar of 0.40 and 1.50 for predicting no change, once two partly finished cases are counted", "least_change_taken_as_resolved": "0.45 eV"}}, "failed": {"a barrier's change between two contacts on one III–V crystal": "an error in a change of 0.22 eV, against a bar of 0.40 and 0.17 for predicting no change", "a barrier's change between two nitrides or other such compounds on Si or Ge": "an error in a change of 0.36 eV, against a bar of 0.40 and 0.26 for predicting no change"}}, "notes": ["arsenic's chemical potential is against its layers as r²SCAN relaxed them, which lie much further apart than in grey arsenic", "every interface is clean and at 0 K; the search lets the outer 3 to 4 Å of each crystal mix, which for a reactive metal can take up most or all of the contact, as that may be only 11 Å thick", "the search is short and can miss the lowest arrangement, and the barriers have no image lowering or band bending", "the k-mesh is shifted to leave out the zone's centre, so states at a band's very edge aren't sampled; a negative barrier means that the Fermi level lies in the band, and its size is rough", "VASP supplied the band edges' small steps from the k-mesh to the true extrema, and the spin–orbit shift", "the two mixed elements' chemical potentials differ as the energies of formation of InAs and GaAs do, or as nearly as the contact allows", "InGaAs₂ is an ordered crystal, which stands for the alloy with equal parts"], "caution": "Some of these results are doubtful; see the notes after them.", "electron_barrier_eV": -0.06, "hole_barrier_eV": 0.58, "hse06_band_gap_eV": 0.52, "interface_energy_J_per_m2": -2.1, "interface_energy_with_no_reservoir_J_per_m2": -1.88, "values_are": "means over the cells", "cells_without_a_result": 0, "barrier_standard_error_eV": 0.21, "barrier_standard_error_is": "from the difference between a cell's two interfaces", "chemical_potentials_against_the_elements_eV": {"In": -0.36, "Ga": -0.49, "As": -0.36, "Ba": 0.0}, "cells": [{"contact_face": "(110)", "contact_strains_percent": [0.4, -5.3], "area_angstrom2": 103.5, "formula": "As56Ba30Ga24In24", "electron_barrier_eV": -0.06, "hole_barrier_eV": 0.58, "interface_energy_J_per_m2": -2.1, "rough_electron_barriers_at_the_semiconductors_upper_and_lower_faces_from_the_field_in_its_middle_eV": [-0.27, 0.14], "k_mesh": [4, 2, 1], "largest_force_eV_per_angstrom": 0.08, "relaxation_settled": true, "thickest_mixed_layer_angstrom": 3.8, "contact_atoms": 30, "contact_atoms_over_3.6_angstrom_from_the_semiconductors": 4, "structure_from_the_learned_potential": {"lattice_angstrom": [[8.308, 0.0, 0.0], [0.0, 12.462, 0.0], [0.995, 5.551, 40.648]], "species": ["As", "As", "As", "As", "As", "As", "Ba", "Ba", "Ba", "Ba", "Ba", "Ba", "In", "In", "As", "As", "As", "As", "As", "As", "In", "In", "In", "In", "Ga", "Ga", "Ga", "Ga", "Ga", "Ga", "As", "As", "As", "As", "As", "As", "In", "In", "In", "In", "In", "In", "As", "As", "As", "As", "As", "As", "Ga", "Ga", "Ga", "Ga", "Ga", "Ga", "As", "As", "As", "As", "As", "As", "In", "In", "In", "In", "In", "In", "As", "As", "As", "As", "As", "As", "Ga", "Ga", "Ga", "Ga", "Ga", "Ga", "As", "As", "As", "As", "As", "As", "In", "In", "In", "In", "In", "In", "As", "As", "As", "As", "As", "As", "Ga", "Ga", "Ga", "Ga", "Ga", "Ga", "As", "As", "As", "As", "As", "As", "Ba", "Ba", "Ba", "Ba", "Ba", "Ba", "As", "As", "Ba", "Ba", "Ba", "Ba", "Ba", "Ba", "Ba", "Ba", "Ba", "Ba", "Ba", "Ba", "Ba", "Ba", "Ba", "Ba", "Ba", "Ba"], "cartesian_positions_angstrom": [[3.23, 8.98, -14.296], [7.366, 8.997, -14.388], [5.699, 0.817, -14.078], [-1.166, 5.035, -13.888], [1.573, 0.758, -14.178], [2.99, 5.018, -13.885], [3.666, 11.544, -12.34], [-0.466, 11.541, -12.39], [4.989, 3.406, -12.008], [0.83, 3.384, -12.039], [1.461, 7.464, -12.038], [5.622, 7.485, -12.062], [6.197, 0.846, -9.972], [2.022, 0.871, -9.968], [7.656, 9.024, -9.753], [3.498, 9.017, -9.743], [7.082, 4.875, -9.788], [2.915, 4.873, -9.792], [-0.052, 1.697, -8.559], [4.108, 1.686, -8.569], [1.407, 10.573, -9.08], [5.568, 10.562, -9.07], [5.052, 6.01, -8.556], [0.902, 6.011, -8.542], [0.509, -0.207, -7.148], [7.637, 3.757, -7.488], [8.304, 8.202, -7.402], [4.667, 12.257, -7.144], [3.48, 3.753, -7.496], [4.146, 8.193, -7.397], [6.679, -0.022, -5.808], [5.729, 4.142, -6.021], [6.252, 8.359, -5.991], [2.523, 12.44, -5.81], [1.58, 4.141, -6.022], [2.097, 8.358, -5.988], [6.231, 10.385, -4.323], [6.231, 2.077, -4.323], [6.231, 6.231, -4.323], [2.077, 10.385, -4.323], [2.077, 2.077, -4.323], [2.077, 6.231, -4.323], [0.0, 10.385, -2.726], [8.308, 2.077, -2.726], [8.308, 6.231, -2.726], [4.154, 10.385, -2.726], [4.154, 2.077, -2.726], [4.154, 6.231, -2.726], [0.0, 0.0, -1.363], [8.308, 4.154, -1.363], [8.308, 8.308, -1.363], [4.154, 12.462, -1.363], [4.154, 4.154, -1.363], [4.154, 8.308, -1.363], [6.231, 0.0, 0.0], [6.231, 4.154, 0.0], [6.231, 8.308, 0.0], [2.077, 12.462, 0.0], [2.077, 4.154, 0.0], [2.077, 8.308, 0.0], [6.231, 10.385, 1.597], [6.231, 2.077, 1.597], [6.231, 6.231, 1.597], [2.077, 10.385, 1.597], [2.077, 2.077, 1.597], [2.077, 6.231, 1.597], [0.0, 10.385, 3.195], [8.308, 2.077, 3.195], [8.308, 6.231, 3.195], [4.154, 10.385, 3.195], [4.154, 2.077, 3.195], [4.154, 6.231, 3.195], [0.0, 0.0, 4.557], [8.308, 4.154, 4.557], [8.308, 8.308, 4.557], [4.154, 12.462, 4.557], [4.154, 4.154, 4.557], [4.154, 8.308, 4.557], [6.233, -0.002, 5.933], [6.232, 4.143, 5.933], [6.232, 8.308, 5.936], [2.078, 12.46, 5.931], [2.079, 4.146, 5.927], [2.079, 8.306, 5.932], [2.079, 10.387, 7.516], [2.08, 6.22, 7.509], [6.229, 10.387, 7.522], [2.076, 2.075, 7.523], [6.227, 6.222, 7.517], [6.233, 2.069, 7.53], [4.153, 10.397, 9.127], [0.005, 10.386, 9.119], [0.006, 6.211, 9.109], [4.152, 6.205, 9.119], [0.006, 2.066, 9.143], [4.154, 2.062, 9.133], [0.003, 12.447, 10.491], [0.006, 8.296, 10.44], [4.142, 8.3, 10.435], [4.143, 12.467, 10.504], [4.156, 4.129, 10.483], [0.005, 4.153, 10.482], [6.235, 12.466, 11.99], [6.242, 8.277, 11.91], [2.068, 12.444, 12.032], [2.06, 8.299, 11.955], [6.224, 4.144, 11.999], [2.092, 4.149, 12.003], [4.149, 2.064, 13.388], [8.231, 10.348, 13.305], [4.158, 6.252, 13.227], [8.318, 2.087, 13.25], [8.32, 6.237, 13.277], [4.188, 10.338, 13.231], [5.13, 10.187, 16.336], [4.041, 2.104, 16.727], [1.616, 3.974, 17.272], [5.922, 4.449, 17.248], [3.245, 7.926, 17.319], [2.462, 11.911, 17.09], [-0.806, 8.433, 17.382], [6.674, 12.79, 17.159], [2.815, 6.139, 21.027], [6.962, 6.123, 20.965], [5.127, 10.227, 20.438], [4.049, 2.027, 20.256], [1.008, 10.188, 20.969], [-0.093, 1.906, 20.98], [4.569, 8.054, 24.906], [0.398, 8.012, 24.946], [6.092, 12.201, 24.963], [6.287, 3.835, 24.715], [1.962, 12.193, 24.981], [2.207, 3.744, 24.656]]}, "structure_relaxed_in_r2scan": {"lattice_angstrom": [[8.308, 0.0, 0.0], [0.0, 12.462, 0.0], [1.003, 5.594, 40.684]], "species": ["As", "As", "As", "As", "As", "As", "Ba", "Ba", "Ba", "Ba", "Ba", "Ba", "In", "In", "As", "As", "As", "As", "As", "As", "In", "In", "In", "In", "Ga", "Ga", "Ga", "Ga", "Ga", "Ga", "As", "As", "As", "As", "As", "As", "In", "In", "In", "In", "In", "In", "As", "As", "As", "As", "As", "As", "Ga", "Ga", "Ga", "Ga", "Ga", "Ga", "As", "As", "As", "As", "As", "As", "In", "In", "In", "In", "In", "In", "As", "As", "As", "As", "As", "As", "Ga", "Ga", "Ga", "Ga", "Ga", "Ga", "As", "As", "As", "As", "As", "As", "In", "In", "In", "In", "In", "In", "As", "As", "As", "As", "As", "As", "Ga", "Ga", "Ga", "Ga", "Ga", "Ga", "As", "As", "As", "As", "As", "As", "Ba", "Ba", "Ba", "Ba", "Ba", "Ba", "As", "As", "Ba", "Ba", "Ba", "Ba", "Ba", "Ba", "Ba", "Ba", "Ba", "Ba", "Ba", "Ba", "Ba", "Ba", "Ba", "Ba", "Ba", "Ba"], "cartesian_positions_angstrom": [[3.073, 8.859, -13.971], [7.191, 8.97, -14.504], [6.433, 0.919, -13.108], [-1.723, 4.882, -13.953], [2.388, 0.21, -15.468], [2.421, 4.558, -13.938], [4.03, 11.359, -12.239], [0.405, 11.103, -12.758], [4.552, 3.48, -11.699], [0.221, 3.408, -11.762], [1.625, 7.18, -11.64], [5.776, 7.539, -12.032], [6.47, 0.427, -10.314], [2.263, 1.043, -10.274], [7.796, 9.035, -9.723], [3.611, 8.934, -9.686], [6.688, 5.156, -9.797], [2.49, 4.722, -9.557], [0.046, 1.628, -8.811], [4.427, 1.763, -8.615], [1.548, 10.72, -9.224], [5.641, 10.479, -8.944], [4.522, 6.148, -8.649], [0.482, 5.618, -8.049], [0.457, -0.286, -7.252], [6.576, 3.238, -8.229], [8.225, 8.073, -7.42], [4.683, 12.246, -7.159], [3.45, 3.67, -7.293], [4.048, 8.188, -7.206], [6.695, -0.011, -5.793], [5.729, 4.072, -6.043], [6.209, 8.35, -5.96], [2.489, 12.468, -5.868], [1.53, 4.129, -5.894], [1.969, 8.36, -5.942], [6.231, 10.385, -4.323], [6.231, 2.077, -4.323], [6.231, 6.231, -4.323], [2.077, 10.385, -4.323], [2.077, 2.077, -4.323], [2.077, 6.231, -4.323], [0.0, 10.385, -2.726], [8.308, 2.077, -2.726], [8.308, 6.231, -2.726], [4.154, 10.385, -2.726], [4.154, 2.077, -2.726], [4.154, 6.231, -2.726], [0.0, 0.0, -1.363], [8.308, 4.154, -1.363], [8.308, 8.308, -1.363], [4.154, 12.462, -1.363], [4.154, 4.154, -1.363], [4.154, 8.308, -1.363], [6.231, 0.0, 0.0], [6.231, 4.154, 0.0], [6.231, 8.308, 0.0], [2.077, 12.462, 0.0], [2.077, 4.154, 0.0], [2.077, 8.308, 0.0], [6.231, 10.385, 1.597], [6.231, 2.077, 1.597], [6.231, 6.231, 1.597], [2.077, 10.385, 1.597], [2.077, 2.077, 1.597], [2.077, 6.231, 1.597], [0.0, 10.385, 3.195], [8.308, 2.077, 3.195], [8.308, 6.231, 3.195], [4.154, 10.385, 3.195], [4.154, 2.077, 3.195], [4.154, 6.231, 3.195], [0.0, 0.0, 4.557], [8.308, 4.154, 4.557], [8.308, 8.308, 4.557], [4.154, 12.462, 4.557], [4.154, 4.154, 4.557], [4.154, 8.308, 4.557], [6.234, 0.003, 5.93], [6.233, 4.152, 5.923], [6.233, 8.314, 5.929], [2.078, 12.466, 5.932], [2.079, 4.152, 5.923], [2.079, 8.314, 5.931], [2.086, 10.391, 7.532], [2.085, 6.228, 7.514], [6.237, 10.39, 7.53], [2.084, 2.084, 7.527], [6.235, 6.229, 7.513], [6.236, 2.081, 7.525], [4.164, 10.396, 9.134], [0.006, 10.395, 9.129], [0.006, 6.223, 9.108], [4.162, 6.218, 9.112], [0.006, 2.096, 9.128], [4.161, 2.094, 9.126], [0.005, 12.484, 10.475], [0.004, 8.294, 10.453], [4.157, 8.292, 10.452], [4.155, 12.489, 10.479], [4.165, 4.162, 10.498], [-0.001, 4.169, 10.492], [6.242, 12.498, 11.955], [6.244, 8.283, 11.924], [2.074, 12.485, 11.956], [2.076, 8.295, 11.926], [6.219, 4.171, 11.987], [2.098, 4.17, 11.968], [4.148, 2.082, 13.379], [8.293, 10.386, 13.262], [4.148, 6.295, 13.384], [8.329, 2.095, 13.318], [8.337, 6.22, 13.312], [4.18, 10.374, 13.236], [4.78, 10.002, 16.333], [3.98, 2.076, 16.663], [1.582, 3.867, 17.46], [5.895, 4.384, 17.322], [3.138, 7.805, 17.824], [2.346, 11.878, 17.232], [-1.028, 8.418, 17.195], [6.448, 12.571, 17.204], [3.352, 6.165, 22.022], [7.458, 6.099, 20.935], [5.22, 10.224, 20.671], [3.955, 2.071, 20.247], [1.029, 10.272, 21.134], [-0.334, 1.858, 21.139], [5.509, 8.254, 25.345], [1.15, 8.033, 25.366], [5.581, 12.248, 25.056], [6.202, 4.119, 24.999], [1.48, 12.026, 25.207], [2.322, 3.032, 24.337]]}}], "notes_on_the_results": {"notes": ["in cell 1 the two interfaces together are rich in the semiconductor's anions, as the search could choose among a face's endings and add atoms; a real contact with fewer to draw on could have another barrier", "at electron barriers under 0.17 eV the Fermi level is inside r²SCAN's own conduction band, whose electrons may hold the barrier up", "in its cell the two crystals have mixed, so the interface isn't abrupt: the barrier there is that of the mixed layer found, and not of the contact's own crystal and face, and the interface energy includes the heat of that reaction, as far as this thin cell and short search let it go", "the search could add or remove atoms at the chemical potentials given, as if from a reservoir, and the interface energy includes what that gained; had the two crystals been their only source, with pure elements left over or the alloy's proportions shifted, the same cells would give −1.88 J/m², or less if those elements reacted in turn", "along (001) this ordered alloy is a stack of pure planes, and the search tried only three of each face's four endings, so which parent compound's layer meets the contact, and a surplus of up to a plane, may come from that limit or from only a slight preference", "the calculated gap is 0.2 to 0.4 eV narrower than the measured one"]}, "run_times": ["structure search with the learned potential PET-MAD (134 atoms): 635 s on 16 vCPUs (AMD EPYC).", "r²SCAN relaxation in our DFT code (134 atoms): 1,130 s on 16 vCPUs (AMD EPYC).", "r²SCAN single point in our DFT code (134 atoms): 320 s on 60 vCPUs (Intel Xeon)."]}